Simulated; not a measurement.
{"formula": "HoCuSb2", "space_group": "P4/nmm", "property": "vacancy", "of": {"defect": "Sb vacancy", "site": ["Sb", "2b", 0.75, 0.25, 0.5], "charge": 0}, "method": {"name": "r²SCAN supercell, relaxed in a fixed cell", "program": "our DFT code", "known_error": "In 25 pure metals the vacancy's energy was 0.3 eV from the measured one on average and up to 1.1 eV off; no alloy or metallic compound was checked, and of magnetic compounds only two oxides, whose O vacancies were 0.3 and 0.9 eV too high."}, "notes": ["It is in a supercell of 48 atoms that repeats every 9.5 Å.", "The 4f electrons of Ho are held in the core, so their moments are left out, and their number can't change beside a vacancy.", "An element's sites are numbered in the order in which the structure lists them.", "The values leave out spin–orbit coupling.", "The remaining notes are on the crystal's structure and ground state.", "Ho is calculated as trivalent, with its 4f electrons held in the core, so their moment and levels are left out. Its PAW file is pslibrary's, regenerated with an added f projector that was set by agreement with VASP.", "The ground state's values with spin–orbit coupling are our DFT code's without it, plus the changes that VASP finds in r²SCAN, since our DFT code can't add it with our PAW files that hold 4f electrons in the core."], "caution": "Some of these results are doubtful; see the notes after them.", "structure": {"origin_choice": 2, "cell": {"a": 4.243, "c": 9.991}, "sites": [["Ho", "2c", 0.25, 0.25, 0.2518], ["Cu", "2a", 0.75, 0.25, 0], ["Sb", "2b", 0.75, 0.25, 0.5], ["Sb", "2c", 0.25, 0.25, 0.8404]], "relaxed_in": "r²SCAN", "starting_structure": "a calculated one from the Materials Project"}, "values": {"formation_energy_with_its_atom_put_in_its_element_eV": 0.57, "the_same_with_no_atom_moved_eV": 0.91, "element_as": "rhombohedral Sb (space group R-3m)", "change_of_net_moment_without_4f_moments_muB": 0.0}, "ground_state": {"method": "r²SCAN", "program": "our DFT code", "energy_above_hull_meV_per_atom": 3, "magnetic_order_without_4f_moments": "none"}, "notes_on_the_results": {"notes": ["Of the sites that DFT relaxed, the cheapest is Sb1.", "Relaxing moves the nearest atoms: 4 Sb by 0.17 Å inwards on average; 4 Ho by 0.07 Å outwards.", "A learned potential (PET-OMat) gave DFT its first guess, and found no other low minimum by pushing the atoms around this vacancy. A further site was relaxed only with that potential, which puts Sb2 higher, though it can misrank them.", "The crystal lies above a mixture that has elemental Sb, so Sb's chemical potential in it may be above the element's, which would raise the energy by as much."]}, "run_times": {"this_property": ["The learned potential PET-OMat, relaxations of a supercell with a vacancy (47 atoms, 2 defect positions): 31 s on 16 vCPUs (AMD EPYC).", "Our DFT code, r²SCAN relaxation in a fixed cell, 2 runs (18 k-points, 5 steps): 75 s (48 atoms) and 90 s (47 atoms) on 16 vCPUs (AMD EPYC).", "Our DFT code, r²SCAN single point, 4 runs (47 atoms): from 48 s (18 k-points) to 5.1 min (150 k-points) on 16 vCPUs, summing to 8.7 min.", "Our DFT code, r²SCAN single point, 2 runs (8 atoms): 18 s (108 k-points) and 94 s (900 k-points) on 4 vCPUs (AMD EPYC).", "Together these used 3.3 vCPU-hours.", "Its runs, timed or not, include those on the perfect crystal, but not any shared ones behind its element's energy."]}}